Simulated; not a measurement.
{"series": "Fluorite oxides, in a cell of 32 formula units, as a (111) film at -1% strain", "what_changes": "the host", "about": "These values are gathered from the members' own records, and the series may have further members that aren't given here. A pair of members is compared in the methods that have both. The methods disagree on it if two put it in opposite orders, each by more than any stated margin, and it's otherwise too close to tell if one is within that margin. Signs are counted likewise. A percentage is null where the mean size is within the margin. Agreement between methods doesn't show that they're right.", "quantities": [{"quantity": "the monoclinic (P2₁/c) phase's energy over that of the polar phase in the film's named orientation, in meV per formula unit", "methods_and_checks": ["DFT, from structures that the learned potential PET-MAD proposed. Each semilocal functional has its own relaxations, and any other method is a single point on those of r²SCAN+rVV10. A film is a bulk cell, strained from its own composition's stress-free polar phase. This phase takes its lowest orientation on that plane in r²SCAN+rVV10, while the polar one that it's set against isn't turned. The other methods mostly keep that orientation, which needn't be their lowest. The nearest checks against measurements follow, for r²SCAN+rVV10. The tetragonal phase's energy over the monoclinic's at 0 K, against the heats of that change in hot HfO2 and ZrO2: 28% too high on 2 values (mark 30%); the change is 98% off. This missed our marks. Whether the dopants with which one lab found a high remanent polarisation (Y, La, Sr, Ba, Nd, Sm and Er) favour polar over monoclinic HfO2, at 6.25%, more than those with a low one (Al, Ga, In, Mg, Co and Ni): 42 of 42 pairs go the right way. This met our marks. The order within either group wasn't tested. Which way HfO2's phases move with more Y, Sr, Ba, Mg or Ce, against experiment: 5 of 6 go the right way. This met our marks. The wrong one is Mg's."], "members": [{"member": "Hf0.5Zr0.5O2", "note": "Its own record lists a doubt. The cell that is listed as the monoclinic phase is strongly distorted, and lies 34% of the way to the tetragonal phase.", "r²SCAN": 11.8, "PBEsol": 20.8, "LDA": 41.0, "HSE06": -1.8}, {"member": "HfO2", "note": "Its own record lists a doubt. The cell that is listed as the monoclinic phase is strongly distorted, and lies 29% of the way to the tetragonal phase.", "r²SCAN": 10.8, "PBEsol": 20.7, "LDA": 41.3, "HSE06": -4.7}, {"member": "ZrO2", "note": "Its own record lists a doubt. The cell that is listed as the monoclinic phase is strongly distorted, and lies 39% of the way to the tetragonal phase.", "r²SCAN": 12.3, "PBEsol": 20.4, "LDA": 39.5, "HSE06": 1.1}]}, {"quantity": "the tetragonal (P4₂/nmc) phase's energy over that of the polar phase in the film's named orientation, in meV per formula unit", "methods_and_checks": ["DFT, from structures that the learned potential PET-MAD proposed. Each semilocal functional has its own relaxations, and any other method is a single point on those of r²SCAN+rVV10. A film is a bulk cell, strained from its own composition's stress-free polar phase. This phase takes its lowest orientation on that plane in r²SCAN+rVV10, while the polar one that it's set against isn't turned. The other methods mostly keep that orientation, which needn't be their lowest. The nearest checks against measurements follow, for r²SCAN+rVV10. The tetragonal phase's energy over the monoclinic's at 0 K, against the heats of that change in hot HfO2 and ZrO2: 28% too high on 2 values (mark 30%); the change is 98% off. This missed our marks. Whether the dopants with which one lab found a high remanent polarisation (Y, La, Sr, Ba, Nd, Sm and Er) favour polar over monoclinic HfO2, at 6.25%, more than those with a low one (Al, Ga, In, Mg, Co and Ni): 42 of 42 pairs go the right way. This met our marks. The order within either group wasn't tested. Which way HfO2's phases move with more Y, Sr, Ba, Mg or Ce, against experiment: 5 of 6 go the right way. This met our marks. The wrong one is Mg's."], "members": [{"member": "Hf0.5Zr0.5O2", "r²SCAN+rVV10": 49.9, "r²SCAN": 52.4, "PBEsol": 46.7, "LDA": 35.0, "HSE06": 48.5}, {"member": "HfO2", "note": "Its own record lists a doubt. Of the Hf and Zr that could have eight bonds in the tetragonal cell, fewer keep them in r²SCAN (0%) than in r²SCAN+rVV10 (100%). So that cell has distorted there, and part of the difference between the functionals is one of structure.", "r²SCAN+rVV10": 77.4, "PBEsol": 71.5, "LDA": 64.4, "HSE06": 69.6}, {"member": "ZrO2", "r²SCAN+rVV10": 22.6, "r²SCAN": 26.2, "PBEsol": 21.8, "LDA": 5.4, "HSE06": 27.2}]}, {"quantity": "the best-oriented polar phase's energy over that of the polar phase in the film's named orientation, in meV per formula unit", "methods_and_checks": ["DFT, from structures that the learned potential PET-MAD proposed. Each semilocal functional has its own relaxations, and any other method is a single point on those of r²SCAN+rVV10. A film is a bulk cell, strained from its own composition's stress-free polar phase. This phase takes its lowest orientation on that plane in r²SCAN+rVV10, while the polar one that it's set against isn't turned. The other methods mostly keep that orientation, which needn't be their lowest. The nearest checks against measurements follow, for r²SCAN+rVV10. The tetragonal phase's energy over the monoclinic's at 0 K, against the heats of that change in hot HfO2 and ZrO2: 28% too high on 2 values (mark 30%); the change is 98% off. This missed our marks. Whether the dopants with which one lab found a high remanent polarisation (Y, La, Sr, Ba, Nd, Sm and Er) favour polar over monoclinic HfO2, at 6.25%, more than those with a low one (Al, Ga, In, Mg, Co and Ni): 42 of 42 pairs go the right way. This met our marks. The order within either group wasn't tested. Which way HfO2's phases move with more Y, Sr, Ba, Mg or Ce, against experiment: 5 of 6 go the right way. This met our marks. The wrong one is Mg's."], "members": [{"member": "Hf0.5Zr0.5O2", "r²SCAN+rVV10": 0.0, "r²SCAN": 0.0, "PBEsol": 0.0, "LDA": 0.0, "HSE06": 0.0}, {"member": "HfO2", "r²SCAN+rVV10": 0.0, "r²SCAN": 0.0, "PBEsol": 0.0, "LDA": 0.0, "HSE06": 0.0}, {"member": "ZrO2", "r²SCAN+rVV10": 0.0, "r²SCAN": 0.0, "PBEsol": -0.1, "LDA": -0.1, "HSE06": 0.0}], "agreement": {"margin": 2.0, "all methods": {"on_each_member's_sign": {"agree": 0, "disagree": 0, "too_close_to_tell": 3}, "on_each_pair's_order": {"agree": 0, "disagree": 0, "too_close_to_tell": 3}}, "r²SCAN against r²SCAN+rVV10": {"on_each_member's_sign": {"agree": 0, "disagree": 0, "too_close_to_tell": 3}, "on_each_pair's_order": {"agree": 0, "disagree": 0, "too_close_to_tell": 3}, "mean_difference": 0.0, "mean_absolute_difference_as_percent_of_the_mean_size": null, "mean_absolute_difference_in_changes_between_members_as_percent_of_their_mean_size": null}, "PBEsol against r²SCAN+rVV10": {"on_each_member's_sign": {"agree": 0, "disagree": 0, "too_close_to_tell": 3}, "on_each_pair's_order": {"agree": 0, "disagree": 0, "too_close_to_tell": 3}, "mean_difference": -0.0333, "mean_absolute_difference_as_percent_of_the_mean_size": null, "mean_absolute_difference_in_changes_between_members_as_percent_of_their_mean_size": null}, "LDA against r²SCAN+rVV10": {"on_each_member's_sign": {"agree": 0, "disagree": 0, "too_close_to_tell": 3}, "on_each_pair's_order": {"agree": 0, "disagree": 0, "too_close_to_tell": 3}, "mean_difference": -0.0333, "mean_absolute_difference_as_percent_of_the_mean_size": null, "mean_absolute_difference_in_changes_between_members_as_percent_of_their_mean_size": null}, "HSE06 against r²SCAN+rVV10": {"on_each_member's_sign": {"agree": 0, "disagree": 0, "too_close_to_tell": 3}, "on_each_pair's_order": {"agree": 0, "disagree": 0, "too_close_to_tell": 3}, "mean_difference": 0.0, "mean_absolute_difference_as_percent_of_the_mean_size": null, "mean_absolute_difference_in_changes_between_members_as_percent_of_their_mean_size": null}}}, {"quantity": "the polar phase's gap, in eV", "methods_and_checks": ["DFT, from structures that the learned potential PET-MAD proposed. Each semilocal functional has its own relaxations, and any other method is a single point on those of r²SCAN+rVV10. A film is a bulk cell, strained from its own composition's stress-free polar phase. The gap counts a defect's level. The nearest checks against measurements follow. The HSE06 gap, against a film of Hf0.5Zr0.5O2: 6% too high on 1 value (mark 10%). This met our marks."], "members": [{"member": "Hf0.5Zr0.5O2", "r²SCAN+rVV10": 4.6, "r²SCAN": 4.59, "PBEsol": 4.04, "LDA": 4.07, "HSE06": 5.73}, {"member": "HfO2", "r²SCAN+rVV10": 4.99, "r²SCAN": 4.99, "PBEsol": 4.39, "LDA": 4.38, "HSE06": 6.15}, {"member": "ZrO2", "r²SCAN+rVV10": 4.42, "r²SCAN": 4.42, "PBEsol": 3.88, "LDA": 3.92, "HSE06": 5.54}], "agreement": {"margin": 0.03, "all methods": {"on_each_member's_sign": {"agree": 3, "disagree": 0}, "on_each_pair's_order": {"agree": 3, "disagree": 0}}, "r²SCAN against r²SCAN+rVV10": {"on_each_member's_sign": {"agree": 3, "disagree": 0}, "on_each_pair's_order": {"agree": 3, "disagree": 0}, "mean_difference": -0.00333, "mean_absolute_difference_as_percent_of_the_mean_size": 0.1, "mean_absolute_difference_in_changes_between_members_as_percent_of_their_mean_size": 1.8}, "PBEsol against r²SCAN+rVV10": {"on_each_member's_sign": {"agree": 3, "disagree": 0}, "on_each_pair's_order": {"agree": 3, "disagree": 0}, "mean_difference": -0.567, "mean_absolute_difference_as_percent_of_the_mean_size": 12.1, "mean_absolute_difference_in_changes_between_members_as_percent_of_their_mean_size": 10.5}, "LDA against r²SCAN+rVV10": {"on_each_member's_sign": {"agree": 3, "disagree": 0}, "on_each_pair's_order": {"agree": 3, "disagree": 0}, "mean_difference": -0.547, "mean_absolute_difference_as_percent_of_the_mean_size": 11.7, "mean_absolute_difference_in_changes_between_members_as_percent_of_their_mean_size": 19.3}, "HSE06 against r²SCAN+rVV10": {"on_each_member's_sign": {"agree": 3, "disagree": 0}, "on_each_pair's_order": {"agree": 3, "disagree": 0}, "mean_difference": 1.14, "mean_absolute_difference_as_percent_of_the_mean_size": 24.3, "mean_absolute_difference_in_changes_between_members_as_percent_of_their_mean_size": 7.0}}}, {"quantity": "the barrier to uniform reversal by the tetragonal structure, in meV per formula unit", "methods_and_checks": ["DFT, from structures that the learned potential PET-MAD proposed. Each semilocal functional has its own relaxations, and any other method is a single point on those of r²SCAN+rVV10. A film is a bulk cell, strained from its own composition's stress-free polar phase. A barrier is its top over the starting state, so it leaves out the larger climb from any lower structure on the way. Barriers have no measured values. The nearest checks against measurements follow, for r²SCAN+rVV10. The steepest slope of a uniform reversal's energy against its polarisation, on the route where it's least, against the coercive fields along c of (111) HfO2 films with Ce, Y or Zr: 7.7 times as large on 5 values (mark 50%). This missed our marks. Films switch by nuclei and moving walls."], "members": [{"member": "Hf0.5Zr0.5O2", "r²SCAN+rVV10": 62.5, "r²SCAN": 60.7, "PBEsol": 59.0, "LDA": 57.7, "HSE06": 57.4}, {"member": "HfO2", "r²SCAN+rVV10": 83.7, "r²SCAN": 81.7, "PBEsol": 77.7, "LDA": 77.5, "HSE06": 74.6}, {"member": "ZrO2", "r²SCAN+rVV10": 41.5, "r²SCAN": 39.2, "PBEsol": 40.4, "LDA": 38.4, "HSE06": 38.7}], "agreement": {"margin": 2.0, "all methods": {"on_each_member's_sign": {"agree": 3, "disagree": 0}, "on_each_pair's_order": {"agree": 3, "disagree": 0}}, "r²SCAN against r²SCAN+rVV10": {"on_each_member's_sign": {"agree": 3, "disagree": 0}, "on_each_pair's_order": {"agree": 3, "disagree": 0}, "mean_difference": -2.03, "mean_absolute_difference_as_percent_of_the_mean_size": 3.2, "mean_absolute_difference_in_changes_between_members_as_percent_of_their_mean_size": 1.2}, "PBEsol against r²SCAN+rVV10": {"on_each_member's_sign": {"agree": 3, "disagree": 0}, "on_each_pair's_order": {"agree": 3, "disagree": 0}, "mean_difference": -3.53, "mean_absolute_difference_as_percent_of_the_mean_size": 5.6, "mean_absolute_difference_in_changes_between_members_as_percent_of_their_mean_size": 11.6}, "LDA against r²SCAN+rVV10": {"on_each_member's_sign": {"agree": 3, "disagree": 0}, "on_each_pair's_order": {"agree": 3, "disagree": 0}, "mean_difference": -4.7, "mean_absolute_difference_as_percent_of_the_mean_size": 7.5, "mean_absolute_difference_in_changes_between_members_as_percent_of_their_mean_size": 7.3}, "HSE06 against r²SCAN+rVV10": {"on_each_member's_sign": {"agree": 3, "disagree": 0}, "on_each_pair's_order": {"agree": 3, "disagree": 0}, "mean_difference": -5.67, "mean_absolute_difference_as_percent_of_the_mean_size": 9.1, "mean_absolute_difference_in_changes_between_members_as_percent_of_their_mean_size": 14.9}}}, {"quantity": "the barrier to uniform reversal across the cation planes, in meV per formula unit", "methods_and_checks": ["DFT, from structures that the learned potential PET-MAD proposed. Each semilocal functional has its own relaxations, and any other method is a single point on those of r²SCAN+rVV10. A film is a bulk cell, strained from its own composition's stress-free polar phase. A barrier is its top over the starting state, so it leaves out the larger climb from any lower structure on the way. Barriers have no measured values. The nearest checks against measurements follow, for r²SCAN+rVV10. The steepest slope of a uniform reversal's energy against its polarisation, on the route where it's least, against the coercive fields along c of (111) HfO2 films with Ce, Y or Zr: 7.7 times as large on 5 values (mark 50%). This missed our marks. Films switch by nuclei and moving walls."], "members": [{"member": "Hf0.5Zr0.5O2", "r²SCAN+rVV10": 143.1, "r²SCAN": 156.3, "PBEsol": 147.7, "LDA": 145.1, "HSE06": 174.3}, {"member": "HfO2", "r²SCAN+rVV10": 162.6, "r²SCAN": 176.3, "PBEsol": 165.6, "LDA": 162.9, "HSE06": 191.1}, {"member": "ZrO2", "r²SCAN+rVV10": 123.8, "r²SCAN": 136.7, "PBEsol": 129.9, "LDA": 127.4, "HSE06": 157.8}], "agreement": {"margin": 2.0, "all methods": {"on_each_member's_sign": {"agree": 3, "disagree": 0}, "on_each_pair's_order": {"agree": 3, "disagree": 0}}, "r²SCAN against r²SCAN+rVV10": {"on_each_member's_sign": {"agree": 3, "disagree": 0}, "on_each_pair's_order": {"agree": 3, "disagree": 0}, "mean_difference": 13.3, "mean_absolute_difference_as_percent_of_the_mean_size": 9.3, "mean_absolute_difference_in_changes_between_members_as_percent_of_their_mean_size": 2.1}, "PBEsol against r²SCAN+rVV10": {"on_each_member's_sign": {"agree": 3, "disagree": 0}, "on_each_pair's_order": {"agree": 3, "disagree": 0}, "mean_difference": 4.57, "mean_absolute_difference_as_percent_of_the_mean_size": 3.2, "mean_absolute_difference_in_changes_between_members_as_percent_of_their_mean_size": 8.0}, "LDA against r²SCAN+rVV10": {"on_each_member's_sign": {"agree": 3, "disagree": 0}, "on_each_pair's_order": {"agree": 3, "disagree": 0}, "mean_difference": 1.97, "mean_absolute_difference_as_percent_of_the_mean_size": 1.4, "mean_absolute_difference_in_changes_between_members_as_percent_of_their_mean_size": 8.5}, "HSE06 against r²SCAN+rVV10": {"on_each_member's_sign": {"agree": 3, "disagree": 0}, "on_each_pair's_order": {"agree": 3, "disagree": 0}, "mean_difference": 31.2, "mean_absolute_difference_as_percent_of_the_mean_size": 21.8, "mean_absolute_difference_in_changes_between_members_as_percent_of_their_mean_size": 14.2}}}, {"quantity": "the barrier on the lowest free path found, in meV per formula unit", "methods_and_checks": ["DFT, from structures that the learned potential PET-MAD proposed. Each semilocal functional has its own relaxations, and any other method is a single point on those of r²SCAN+rVV10. A film is a bulk cell, strained from its own composition's stress-free polar phase. A barrier is its top over the starting state, so it leaves out the larger climb from any lower structure on the way. On a free path the rows of atoms needn't reverse in step, so its barrier depends on the cell's size. The main method is r²SCAN+rVV10. The other methods have only the saddle that is highest in the main one. Barriers have no measured values. The nearest checks against measurements follow, for r²SCAN+rVV10. The steepest slope of a uniform reversal's energy against its polarisation, on the route where it's least, against the coercive fields along c of (111) HfO2 films with Ce, Y or Zr: 7.7 times as large on 5 values (mark 50%). This missed our marks. Films switch by nuclei and moving walls."], "members": [{"member": "Hf0.5Zr0.5O2", "r²SCAN+rVV10": 39.2, "r²SCAN": 39.7, "PBEsol": 36.6, "LDA": 39.4, "HSE06": 41.4}, {"member": "HfO2", "r²SCAN+rVV10": 42.0, "r²SCAN": 42.0, "PBEsol": 38.9, "LDA": 41.7, "HSE06": 40.9}, {"member": "ZrO2", "r²SCAN+rVV10": 36.1, "r²SCAN": 37.0, "PBEsol": 33.9, "LDA": 36.8, "HSE06": 40.9}], "agreement": {"margin": 2.0, "all methods": {"on_each_member's_sign": {"agree": 3, "disagree": 0}, "on_each_pair's_order": {"agree": 0, "disagree": 0, "too_close_to_tell": 3}}, "r²SCAN against r²SCAN+rVV10": {"on_each_member's_sign": {"agree": 3, "disagree": 0}, "on_each_pair's_order": {"agree": 3, "disagree": 0}, "mean_difference": 0.467, "mean_absolute_difference_as_percent_of_the_mean_size": 1.2, "mean_absolute_difference_in_changes_between_members_as_percent_of_their_mean_size": 15.3}, "PBEsol against r²SCAN+rVV10": {"on_each_member's_sign": {"agree": 3, "disagree": 0}, "on_each_pair's_order": {"agree": 3, "disagree": 0}, "mean_difference": -2.63, "mean_absolute_difference_as_percent_of_the_mean_size": 6.7, "mean_absolute_difference_in_changes_between_members_as_percent_of_their_mean_size": 15.3}, "LDA against r²SCAN+rVV10": {"on_each_member's_sign": {"agree": 3, "disagree": 0}, "on_each_pair's_order": {"agree": 3, "disagree": 0}, "mean_difference": 0.2, "mean_absolute_difference_as_percent_of_the_mean_size": 1.0, "mean_absolute_difference_in_changes_between_members_as_percent_of_their_mean_size": 16.9}, "HSE06 against r²SCAN+rVV10": {"on_each_member's_sign": {"agree": 3, "disagree": 0}, "on_each_pair's_order": {"agree": 0, "disagree": 0, "too_close_to_tell": 3}, "mean_difference": 1.97, "mean_absolute_difference_as_percent_of_the_mean_size": 6.9, "mean_absolute_difference_in_changes_between_members_as_percent_of_their_mean_size": 100.0}}}, {"quantity": "the polarisation that reverses by the tetragonal structure, in μC/cm²", "methods_and_checks": ["DFT, from structures that the learned potential PET-MAD proposed. Each semilocal functional has its own relaxations, and any other method is a single point on those of r²SCAN+rVV10. A film is a bulk cell, strained from its own composition's stress-free polar phase. The nearest checks against measurements follow, for r²SCAN+rVV10. The polarisation by the tetragonal route, against spontaneous ones inferred from Y-doped HfO2 films: 12% off on 3 values (mark 20%). This met our marks. That polarisation, against √3 times the remanent one of (111) HfO2 films with Ce, Y or Zr: 2.1 times as large on 5 values (mark 20%); the changes are 46% off; 2 of 2 go the right way. This missed our marks. A remanent value counts only the part of a film that is polar and switches."], "members": [{"member": "Hf0.5Zr0.5O2", "r²SCAN+rVV10": 56.0, "r²SCAN": 54.2, "PBEsol": 56.6, "LDA": 58.7}, {"member": "HfO2", "r²SCAN+rVV10": 56.0, "r²SCAN": 54.2, "PBEsol": 56.4, "LDA": 58.8}, {"member": "ZrO2", "r²SCAN+rVV10": 56.0, "r²SCAN": 54.1, "PBEsol": 56.7, "LDA": 58.5}], "agreement": {"margin": 0.3, "all methods": {"on_each_member's_sign": {"agree": 3, "disagree": 0}, "on_each_pair's_order": {"agree": 0, "disagree": 0, "too_close_to_tell": 3}}, "r²SCAN against r²SCAN+rVV10": {"on_each_member's_sign": {"agree": 3, "disagree": 0}, "on_each_pair's_order": {"agree": 0, "disagree": 0, "too_close_to_tell": 3}, "mean_difference": -1.83, "mean_absolute_difference_as_percent_of_the_mean_size": 3.3, "mean_absolute_difference_in_changes_between_members_as_percent_of_their_mean_size": null}, "PBEsol against r²SCAN+rVV10": {"on_each_member's_sign": {"agree": 3, "disagree": 0}, "on_each_pair's_order": {"agree": 0, "disagree": 0, "too_close_to_tell": 3}, "mean_difference": 0.567, "mean_absolute_difference_as_percent_of_the_mean_size": 1.0, "mean_absolute_difference_in_changes_between_members_as_percent_of_their_mean_size": null}, "LDA against r²SCAN+rVV10": {"on_each_member's_sign": {"agree": 3, "disagree": 0}, "on_each_pair's_order": {"agree": 0, "disagree": 0, "too_close_to_tell": 3}, "mean_difference": 2.67, "mean_absolute_difference_as_percent_of_the_mean_size": 4.8, "mean_absolute_difference_in_changes_between_members_as_percent_of_their_mean_size": null}}}, {"quantity": "the polarisation that reverses across the cation planes, in μC/cm²", "methods_and_checks": ["DFT, from structures that the learned potential PET-MAD proposed. Each semilocal functional has its own relaxations, and any other method is a single point on those of r²SCAN+rVV10. A film is a bulk cell, strained from its own composition's stress-free polar phase. The nearest checks against measurements follow, for r²SCAN+rVV10. The polarisation by the tetragonal route, against spontaneous ones inferred from Y-doped HfO2 films: 12% off on 3 values (mark 20%). This met our marks. That polarisation, against √3 times the remanent one of (111) HfO2 films with Ce, Y or Zr: 2.1 times as large on 5 values (mark 20%); the changes are 46% off; 2 of 2 go the right way. This missed our marks. A remanent value counts only the part of a film that is polar and switches."], "members": [{"member": "Hf0.5Zr0.5O2", "r²SCAN+rVV10": 66.2, "r²SCAN": 67.3, "PBEsol": 65.9, "LDA": 65.8}, {"member": "HfO2", "r²SCAN+rVV10": 67.1, "r²SCAN": 68.2, "PBEsol": 66.8, "LDA": 66.5}, {"member": "ZrO2", "r²SCAN+rVV10": 65.2, "r²SCAN": 66.4, "PBEsol": 65.0, "LDA": 65.0}], "agreement": {"margin": 0.3, "all methods": {"on_each_member's_sign": {"agree": 3, "disagree": 0}, "on_each_pair's_order": {"agree": 3, "disagree": 0}}, "r²SCAN against r²SCAN+rVV10": {"on_each_member's_sign": {"agree": 3, "disagree": 0}, "on_each_pair's_order": {"agree": 3, "disagree": 0}, "mean_difference": 1.13, "mean_absolute_difference_as_percent_of_the_mean_size": 1.7, "mean_absolute_difference_in_changes_between_members_as_percent_of_their_mean_size": 5.3}, "PBEsol against r²SCAN+rVV10": {"on_each_member's_sign": {"agree": 3, "disagree": 0}, "on_each_pair's_order": {"agree": 3, "disagree": 0}, "mean_difference": -0.267, "mean_absolute_difference_as_percent_of_the_mean_size": 0.4, "mean_absolute_difference_in_changes_between_members_as_percent_of_their_mean_size": 5.3}, "LDA against r²SCAN+rVV10": {"on_each_member's_sign": {"agree": 3, "disagree": 0}, "on_each_pair's_order": {"agree": 3, "disagree": 0}, "mean_difference": -0.4, "mean_absolute_difference_as_percent_of_the_mean_size": 0.6, "mean_absolute_difference_in_changes_between_members_as_percent_of_their_mean_size": 21.1}}}]}